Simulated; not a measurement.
{"formula": "Ce2Hf2O5Se2", "space_group": "I4/mmm", "property": "effective masses", "method": {"name": "r²SCAN without spin–orbit coupling or phonons, as the bare bands' conductivity masses, averaged over each edge's carriers at 300 K", "program": "The DFT code and BoltzTraP2 26.3.1", "known_error": "We have no test on magnets or on bands as narrow as its holes', whose masses depend strongly on the functional, and whose real carriers often hop as small polarons."}, "notes": ["A carrier's mass is the harmonic mean over directions.", "The distance to the next band is the least at one k-point, among the states within 0.1 eV of the edge.", "The masses are averaged over magnetic domains.", "A density-of-states mass is that of one band with both spins which would hold as many carriers.", "The moments are held in their order, which a real crystal may have lost at 300 K. Another order, even of nearly the same energy, can halve or double a heavy mass.", "Values are capped at 50 mₑ. A heavier mass is only rough, and the interpolation's noise can make it far too light.", "Coordinates of k are in the reciprocal axes of the conventional cell.", "The remaining notes are on the crystal's structure and ground state.", "r²SCAN leaves the 4f electron of trivalent Ce at the Fermi level, which can make an insulator a metal. A partly filled 4f shell has several states in r²SCAN, and a calculation can end in one that is up to 0.1 eV per atom above the lowest.", "Beside the open 4f shell of trivalent Ce, Eu or Yb, the gap in r²SCAN usually opens at the 4f levels, and was 4 to 8 times too narrow in our tests on five oxides.", "r²SCAN can choose the wrong magnetic order, or give one to a crystal that really has none."], "caution": "Some of these results are doubtful; see the notes after them.", "structure": {"cell": {"a": 4.033, "c": 24.736}, "sites": [["Ce", "4e", 0, 0, 0.3354], ["Hf", "4e", 0, 0, 0.0782], ["O", "2a", 0, 0, 0], ["O", "8g", 0, 0.5, 0.0992], ["Se", "4e", 0, 0, 0.2042]], "relaxed_in": "r²SCAN", "starting_structure": "a calculated one from the Alexandria database"}, "values": {"electron_mass_mₑ": 1.3, "electron_masses_by_direction_mₑ": {"in the ab plane": 0.84, "along c": "over 50"}, "electron_density_of_states_mass_mₑ": 1.1, "effective_density_of_conduction_states_at_300_K_per_cm3": 2.8e+19, "conduction_bottom_at": "zone-boundary point k = (0, 0, 1)", "distance_to_the_next_conduction_band_of_its_spin_eV": 0.05, "distance_to_the_conduction_bottom_of_the_other_spin_eV": 0.17, "hole_mass_mₑ": 4.1, "hole_masses_by_direction_mₑ": {"in the ab plane": 2.7, "along c": "over 50"}, "hole_density_of_states_mass_mₑ": 2.9, "effective_density_of_valence_states_at_300_K_per_cm3": 1.2e+20, "valence_top_at": "zone-boundary point k = (0, 0, 1)", "distance_to_the_next_valence_band_of_its_spin_eV": 0.01, "distance_to_the_valence_top_of_the_other_spin_eV": 1.52}, "ground_state": {"method": "r²SCAN", "program": "dft", "energy_above_hull_meV_per_atom": 21, "magnetic_order": "ferromagnetic", "kind_of_order_is_decided_in_this_method": false}, "notes_on_the_results": {"notes": ["Electrons, whose edge lies at the zone-boundary point k = (0, 0, 1): 0.84 mₑ in the ab plane and 250 along c, with a harmonic mean of 1.25. Their density-of-states mass, that of one band with both spins which would hold as many carriers as all their valleys do, is 1.07 mₑ. At the edge's own wavevector, the next band of its spin lies 0.12 eV higher. Among the states within 0.1 eV of the edge, that vertical distance falls to about 0.05 eV. The other spin's edge lies about 0.17 eV higher.", "Holes, whose edge lies at the zone-boundary point k = (0, 0, 1): 2.71 mₑ in the ab plane and 62000 along c, with a harmonic mean of 4.07. Their density-of-states mass, that of one band with both spins which would hold as many carriers as all their valleys do, is 2.85 mₑ. At the edge's own wavevector, the next band of its spin lies 0.04 eV lower. Among the states within 0.1 eV of the edge, that vertical distance falls to about 0.01 eV. The other spin's edge lies about 1.52 eV lower.", "The gap of these bands, 0.53 eV, is well under HSE06's, 2.32, so their edges may be other states than the real ones, or have other shapes.", "The conduction band may be cerium's 4f, which r²SCAN misplaces.", "The remaining notes are on the crystal's structure and ground state.", "The magnetic order is undecided, since the lowest states are too close to rank with confidence.", "The gap depends on the order: in r²SCAN and on the same k-points, another state, with opposed spins and no net moment, has a gap that is 0.21 eV wider."]}, "run_times": {"this_property": ["r²SCAN single point with band energies, 5 runs (11 atoms, 200 k-points, spin-polarised): from 19 s (bands at 61 k-points) to 71 s (bands at 320 k-points) on 16 vCPUs, summing to 3.6 min.", "BoltzTraP2, band interpolation and Boltzmann transport (11 atoms, 10 bands, 165 irreducible k-points): 6 s on 4 vCPUs (AMD EPYC).", "Together these used 58 vCPU-minutes."]}}